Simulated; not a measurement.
{"formula": "K3CaHP2O8", "space_group": "C2/m", "property": "surface energy and band edges", "of": {"face": "(1 1 -1)", "termination": "half a plane of K, with O at 0.16 Å beneath it as cut"}, "method": {"name": "r²SCAN on a slab, with HSE06 for the band edges that are marked so", "program": "dft", "known_error": "In our tests on ten faces, ionisation energies were on average 0.4 eV off in HSE06 and 0.8 in r²SCAN, and up to 1.1 and 1.7 too low (MgO), and seven faces' affinities 0.3 and 0.4 eV off on average, and up to 0.9 and 1.2; the surface energy is untested."}, "notes": ["The band edges are the crystal's own, and leave out the face's states in the gap.", "The cut leaves half of one plane on each side, and a face that ends in a whole plane can have very different values.", "The cut breaks 26.1 K–O (2.81 to 3.11 Å) and 4.0 Ca–O (2.31 Å) bonds per nm², for the two new faces together.", "The slab is bare and stoichiometric. A learned potential (PET-OMat) chose its cut and starting positions, from which r²SCAN relaxed it, with its middle held. A reconstruction may have been missed.", "The remaining notes are on the crystal's structure and ground state.", "The gap in r²SCAN is typically 20 to 30% too narrow, by our tests."], "values": {"surface_energy_J_per_m2": 0.54, "ionisation_energy_eV": 5.05, "electron_affinity_eV": -0.8, "ionisation_energy_hse06_eV": 5.86, "electron_affinity_hse06_eV": -1.04, "filled_surface_states_above_valence_top_eV": 0.23, "tensile_surface_stress_averaged_over_directions_N_per_m": 0.2, "outer_atoms_move_out_from_slab_middle_A": {"K": {"least": -0.55, "greatest": -0.03}}}, "structure": {"cell": {"a": 9.881, "b": 5.725, "c": 7.398, "beta": 94.57}, "sites": [["K", "2a", 0, 0, 0], ["K", "4i", 0.331, 0, 0.3125], ["Ca", "2c", 0, 0, 0.5], ["H", "2b", 0, 0.5, 0], ["P", "4i", 0.3396, 0, 0.7529], ["O", "4i", 0.1847, 0, 0.7204], ["O", "4i", 0.3789, 0, 0.9627], ["O", "8j", 0.099, 0.2801, 0.3281]], "relaxed_in": "r²SCAN", "starting_structure": "a calculated one from the Materials Project", "slab": {"atoms": 150, "thickness_A": 20.9, "surface_cell": {"a": 9.03, "b": 11.42, "gamma": 105.0}}}, "ground_state": {"method": "r²SCAN", "program": "dft", "energy_above_hull_meV_per_atom": 0, "magnetic_order": "none"}, "notes_on_the_results": {"notes": ["The slab's lowest empty level lies 1.1 eV below the crystal's conduction band. It isn't counted as a state of the face, since it is bound by under 0.7 eV, if at all, and so probably spreads into the vacuum."]}, "run_times": {"this_property": ["The learned potential PET-OMat, first guess at the structure, which DFT may not use (15 atoms): 8 s on 4 vCPUs (AMD EPYC).", "The learned potential PET-OMat, screening and relaxations of candidate slabs, 3 runs (at most 128 atoms): from 2.4 min (1 face) to 21 min (13 faces) on 16 vCPUs (AMD EPYC), summing to 27 min.", "r²SCAN relaxation in a fixed cell, 6 runs (cell with vacuum): from 34 s (45 atoms, 9 k-points, 7 steps) to 2.2 min (90 atoms, 4 k-points, 8 steps) on 16 vCPUs (Intel Xeon), summing to 8.3 min.", "r²SCAN single point, 10 runs: from 8 s (30 atoms, 48 k-points) to 2.3 min (150 atoms, 6 k-points, cell with vacuum) on 16 vCPUs, summing to 7.3 min.", "r²SCAN single point, 2 runs: 14 s (15 atoms, 60 k-points) and 53 s (45 atoms, 6 k-points, cell with vacuum) on 4 vCPUs (Intel Xeon).", "r²SCAN single point with band energies, 3 runs (cell with vacuum): from 2.1 min (75 atoms, 12 k-points, bands at 22 k-points) to 4.0 min (150 atoms, 6 k-points, bands at 14 k-points) on 16 vCPUs (Intel Xeon), summing to 8.2 min.", "r²SCAN single point with band energies, 2 runs (15 atoms, bands at 1 k-point): 9 s (30 k-points) and 10 s (36 k-points) on 4 vCPUs (Intel Xeon).", "HSE06 single point with band energies (15 atoms, 30 k-points, bands at 1 k-point): 11 s on 16 vCPUs (Intel Xeon).", "HSE06 single point, 3 runs (cell with vacuum): from 30 s (45 atoms, 6 k-points) to 5.0 min (90 atoms, 4 k-points) on 16 vCPUs, summing to 9.1 min.", "Together these used 16 vCPU-hours.", "These runs were for 3 cuts of its faces together."]}}